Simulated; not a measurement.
{"formula": "MgRu2Si", "space_group": "Fm-3m", "property": "band gap", "method": {"name": "HSE06, without phonons or spin–orbit coupling", "program": "dft", "known_error": "In our tests HSE06 closed several narrow gaps, of up to 0.3 eV, and an optical one of 0.75 eV. A zero can also be false where the real crystal has a lower symmetry."}, "caution": "The crystal's structure or ground state is in some doubt; see the notes after the results.", "values": {"band_gap_eV": 0.0}, "structure": {"cell": {"a": 5.95}, "sites": [["Mg", "4a", 0, 0, 0], ["Ru", "8c", 0.25, 0.25, 0.25], ["Si", "4b", 0.5, 0.5, 0.5]], "relaxed_in": "r²SCAN", "starting_structure": "a calculated one from the Alexandria database"}, "ground_state": {"method": "r²SCAN", "program": "dft", "energy_above_hull_meV_per_atom": 70, "band_gap_eV": 0.0, "magnetic_order": "none"}, "notes_on_the_results": {"notes": ["The remaining notes are on the crystal's structure and ground state.", "Another structure of this formula, one from OQMD in space group Cmcm, lies 49 meV per atom below the crystal."]}, "run_times": {"this_property": ["HSE06 single point with band energies (4 atoms, 7×7×7 k-mesh, bands at 6 k-points): 8 s on 16 vCPUs (AMD EPYC)."]}}